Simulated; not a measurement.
{"formula": "Y5IrAg4", "space_group": "P4/mmm", "property": "plasma frequency and Fermi velocity", "method": {"name": "r²SCAN", "program": "The DFT code and BoltzTraP2 26.3.1", "known_error": "In our tests on 28 metals, its plasma frequencies missed the measured ones by 13% in the median and were mostly too high, most of all in the magnets Fe and FeSn, at 1.7 and 2.6 times the measured."}, "notes": ["BoltzTraP2 interpolated the bands from 588 irreducible k-points. The sums over the Fermi surface are at 300 K, without spin–orbit coupling. The plasma frequency is Drude's, unscreened. All electrons are taken to have one mean free path λ, which isn't calculated. Correlations that make electrons heavier are left out."], "structure": {"cell": {"a": 3.552, "c": 18.225}, "sites": [["Y", "1a", 0, 0, 0], ["Y", "2g", 0, 0, 0.2038], ["Y", "2g", 0, 0, 0.4108], ["Ir", "1d", 0.5, 0.5, 0.5], ["Ag", "2h", 0.5, 0.5, 0.1013], ["Ag", "2h", 0.5, 0.5, 0.3053]], "relaxed_in": "r²SCAN", "starting_structure": "a calculated one from the Alexandria database"}, "values": {"plasma_frequency_eV": 4.6, "rms_fermi_velocity_1e5_m_per_s": 5.25, "resistivity_times_mean_free_path_1e-16_ohm_m2": 13.0, "lowest_plasma_frequency_eV": 4.27, "highest_plasma_frequency_eV": 4.75, "resistivity_times_mean_free_path_along_best_axis_1e-16_ohm_m2": 11.8, "resistivity_times_mean_free_path_along_worst_axis_1e-16_ohm_m2": 16.5}, "ground_state": {"method": "r²SCAN", "program": "dft", "energy_above_hull_meV_per_atom": 23, "magnetic_order": "none"}, "notes_on_the_results": {"notes": ["The plasma frequency is 4.75 eV in the ab plane and 4.27 along c, with a root mean square of 4.60. On their own k-mesh, these sums have 0.67 states per eV and atom at the Fermi level.", "The resistivity times λ is 11.8 × 10⁻¹⁶ Ω m² in the ab plane and 16.5 along c, with a harmonic mean of 13.0."]}, "run_times": {"this_property": ["r²SCAN single point with band energies (10 atoms, 256 k-points, bands at 45 k-points): 22 s on 4 vCPUs (AMD EPYC).", "r²SCAN single point with band energies, 6 runs (10 atoms, 256 k-points): from 11 s (bands at 108 k-points) to 20 s (bands at 320 k-points) on 16 vCPUs (AMD EPYC), summing to 96 s.", "BoltzTraP2, band interpolation and Boltzmann transport, 4 runs (10 atoms): from 6 s (9 bands, 45 irreducible k-points) to 14 s (10 bands, 588 irreducible k-points) on 4 vCPUs (Intel Xeon), summing to 39 s.", "Together these used 30 vCPU-minutes."]}}